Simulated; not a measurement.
{"formula": "NaInGa2Br8", "space_group": "P-3", "property": "relaxed structure and formation energy", "method": {"name": "r²SCAN+rVV10", "program": "dft"}, "notes": ["A learned potential took the relaxation's first steps, and DFT finished it. No distortion of lower symmetry was looked for, except any that an order of spins or orbitals brings, so the crystal may be unstable against one.", "The hull is built from a list of measured and predicted phases of these elements, in the same method. Most of those were relaxed by a learned potential and then loosely by DFT, which in a few left the potential's cell as it was.", "A label such as Br1 counts that element's sites, in the structure's order.", "The formation energy is relative to bcc Na, fcc In, α-Ga and solid Br₂.", "Our list of phases has no other structure of this formula, so none was compared.", "The gap of a halide in r²SCAN+rVV10 is typically 25 to 35% too narrow, by our tests."], "values": {"formation_energy_eV_per_atom": -1.062, "energy_above_hull_meV_per_atom": 11, "cohesive_energy_eV_per_atom": 2.87, "band_gap_eV": 4.15, "gap_is_direct": false, "least_direct_gap_eV": 4.28, "density_g_per_cm3": 4.06, "volume_Å3_per_atom": 31.2, "magnetic_order": "none", "dimensions_of_bonding": 3, "is_polar": false, "nearest_neighbours_Å": {"Ga–Br": 2.33, "Na–Br": 2.9, "In–Br": 3.8}, "neighbours": {"Na": "6 Br at 2.90 Å [NaBr₆ octahedron, angles 85 to 95°]", "In": "12 Br (6 at 3.80 and 6 at 3.84 Å) [InBr₁₂ cuboctahedron]", "Ga": "4 Br (1 at 2.33 and 3 at 2.34 Å) [GaBr₄ tetrahedron]", "Br1": "1 Ga at 2.33 Å and 3 In at 3.84 Å", "Br2": "1 Ga at 2.34 Å, 1 Na at 2.90 Å and 1 In at 3.80 Å"}, "lowest_mixture_of_other_formulas": [{"formula": "InGaBr4", "space_group": "P2/c", "share_of_atoms": 0.5, "formation_energy_eV_per_atom": -0.9, "structure_is_from": "the Materials Project"}, {"formula": "NaGaBr4", "space_group": "Pnma", "share_of_atoms": 0.5, "formation_energy_eV_per_atom": -1.247, "structure_is_from": "the Materials Project"}], "energy_above_that_mixture_meV_per_atom": 11}, "structure": {"cell": {"a": 6.656, "c": 9.758}, "sites": [["Na", "1a", 0, 0, 0], ["In", "1b", 0, 0, 0.5], ["Ga", "2d", "1/3", "2/3", 0.2598], ["Br", "2d", "1/3", "2/3", 0.4983], ["Br", "6g", -0.0051, 0.3361, 0.1867]], "relaxed_in": "r²SCAN+rVV10", "before_relaxation": {"source": "a calculated one from the Alexandria database", "space_group": "P-3", "cell": {"a": 6.904, "c": 10.19}, "sites": [["Na", "1a", 0, 0, 0], ["In", "1b", 0, 0, 0.5], ["Ga", "2d", "1/3", "2/3", 0.2612], ["Br", "2d", "1/3", "2/3", 0.4934], ["Br", "6g", 0.0094, 0.3357, 0.193]]}}, "notes_on_the_results": {"notes": ["Through its 6 Br, Na shares faces with 2 In, and corners with 6 Ga. Through its 12 Br, In shares faces with 2 Na, and edges with 6 In and 6 Ga. Through its 4 Br, Ga shares edges with 3 In, and corners with 3 Na.", "No moments survive from a start with parallel spins.", "The band gap is indirect, from a point near k = (0.31, −0.02, 0.47) to Γ. The least direct gap lies at Γ. Here k is in the reciprocal axes of the conventional cell."], "on_the_method": {"known_error": "On compounds with a large volume per atom in our tests, it missed measured formation enthalpies by 0.06 eV per atom and volumes by 1.7% on average. Its competing phases and elements may have used any of our builds. Put on one zero, their energies agreed within 0.13 meV per atom in nine of ten, but about one magnetic run in fifty ended in another state."}}, "run_times": {"relaxation_and_ground_state": ["The learned potential PET-MAD, first guess at the structure, which DFT may not use (12 atoms): 10 s on 4 vCPUs (AMD EPYC).", "r²SCAN+rVV10 single point (12 atoms, 24 k-points, spin-polarised): 15 s on 4 vCPUs (Intel Xeon).", "r²SCAN+rVV10 relaxation, 2 runs (12 atoms): 9 s (150 k-points, 2 steps) and 13 s (24 k-points, 7 steps) on 16 vCPUs (Intel Xeon).", "r²SCAN+rVV10 single point with band energies (12 atoms, 24 k-points, bands at 39 k-points): 7 s on 16 vCPUs (Intel Xeon).", "r²SCAN+rVV10 single point with band energies, 2 runs (12 atoms, 24 k-points): 14 s (bands at 15 k-points) and 17 s (bands at 25 k-points) on 4 vCPUs (Intel Xeon).", "Together these used 11 vCPU-minutes."]}}